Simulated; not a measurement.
{"formula": "Y6SbO12", "space_group": "R-3", "property": "relaxed structure and formation energy", "method": {"name": "r²SCAN", "program": "dft", "known_error": "On oxides and halides in our tests, it missed measured formation enthalpies by 0.07 eV per atom and volumes by 1% on average. Its competing phases and elements may have used one too. Put on one zero, their energies agreed within 0.13 meV per atom in nine of ten, but about one magnetic run in fifty ended in another state."}, "notes": ["A learned potential took the relaxation's first steps, and DFT finished it. No distortion of lower symmetry was looked for, except any that an order of spins or orbitals brings, so the crystal may be unstable against one.", "The values with spin–orbit coupling rest on a further run, with no atom moved and the spins started along c. All the others leave it out.", "The hull is built from a list of measured and predicted phases of these elements, in the same method. Most of those were relaxed by a learned potential and then loosely by DFT, which in a few left the potential's cell as it was.", "In our tests the cohesive energies of 22 transition metals missed by 0.4 eV per atom on average, and a compound carries its elements' errors in proportion.", "The states at the Fermi level are averaged over about 0.1 eV.", "A label such as O1 counts that element's sites, in the structure's order.", "The formation energy is relative to hcp Y (ferromagnetic in r²SCAN, unlike the real metal; the moments lower it by about 40 meV per atom), rhombohedral Sb and O₂ molecules.", "Our list of phases has no other structure of this formula, so none was compared.", "Without a U, r²SCAN can turn an insulating oxide or halide with moments into a metal.", "r²SCAN can give a metal moments that are too large, or that the real one lacks, and can choose the wrong order."], "values": {"formation_energy_eV_per_atom": -3.382, "energy_above_hull_meV_per_atom": 27, "cohesive_energy_eV_per_atom": 6.61, "band_gap_eV": 0.0, "states_at_fermi_level_per_eV_per_atom": 0.43, "unenhanced_sommerfeld_coefficient_mJ_per_K2_per_mol_of_atoms": 1.02, "density_g_per_cm3": 5.46, "volume_Å3_per_atom": 13.57, "magnetic_order": "ferromagnetic", "kind_of_order_is_decided_in_this_method": true, "net_moment_μB_per_formula_unit": 1.0, "formation_energy_with_spin_orbit_eV_per_atom": -3.38, "band_gap_with_spin_orbit_eV": 0.0, "states_at_fermi_level_with_spin_orbit_per_eV_per_atom": 0.43, "dimensions_of_bonding": 3, "is_polar": false, "nearest_neighbours_Å": {"Sb–O": 2.0, "Y–O": 2.2}, "neighbours": {"Y": "7 O at 2.20 to 2.55 Å", "Sb": "6 O at 2.00 Å [SbO₆ octahedron, angles 84 to 96°]", "O1": "4 Y at 2.20 to 2.34 Å", "O2": "1 Sb at 2.00 Å and 3 Y (1 at 2.31, 1 at 2.37 and 1 at 2.55 Å)"}, "shortest_distances_of_other_pairs_Å": {"Y–Sb": 3.55, "Y–Y": 3.56}, "lowest_mixture_of_other_formulas": [{"formula": "Y3SbO7", "space_group": "Cmcm", "share_of_atoms": 0.579, "formation_energy_eV_per_atom": -3.247, "structure_is_from": "the Materials Project"}, {"formula": "Y2O3", "space_group": "Ia-3", "share_of_atoms": 0.395, "formation_energy_eV_per_atom": -3.871, "structure_is_from": "the Materials Project"}, {"formula": "O2", "space_group": "C2/m", "share_of_atoms": 0.026, "formation_energy_eV_per_atom": -0.028, "structure_is_from": "the Materials Project"}], "energy_above_that_mixture_meV_per_atom": 27}, "structure": {"cell": {"a": 9.8, "c": 9.296}, "sites": [["Y", "18f", 0.0485, 0.259, 0.6501], ["Sb", "3a", 0, 0, 0], ["O", "18f", 0.0359, 0.2234, 0.4009], ["O", "18f", 0.0418, 0.1926, 0.8895]], "relaxed_in": "r²SCAN", "before_relaxation": {"source": "a calculated one from the Alexandria database", "space_group": "R-3", "cell": {"a": 9.894, "c": 9.388}, "sites": [["Y", "18f", 0.0483, 0.259, 0.6498], ["Sb", "3a", 0, 0, 0], ["O", "18f", 0.0359, 0.2231, 0.4009], ["O", "18f", 0.0416, 0.1934, 0.8896]]}}, "notes_on_the_results": {"notes": ["The relaxed crystal is itself among the listed phases, one from Alexandria.", "Its Fermi level lies about 0.1 eV below a gap of about 4.3 eV, with 1 hole between them for every 19 atoms."]}, "run_times": {"relaxation_and_ground_state": ["The learned potential PET-MAD, first guess at the structure, which DFT may not use (19 atoms): 10 s on 4 vCPUs (Intel Xeon).", "r²SCAN single point, 2 runs (19 atoms): 11 s (5×5×5 k-mesh, light settings) and 19 s (54 k-points, spin-polarised) on 4 vCPUs (AMD EPYC).", "r²SCAN single point, 9 runs: from 8 s to 34 s (both of those: 19 atoms, 5×5×5 k-mesh, spin-polarised, light settings) on 16 vCPUs (AMD EPYC), summing to 2.5 min.", "r²SCAN relaxation (19 atoms, 160 k-points, spin-polarised, 5 steps): 16 s on 16 vCPUs (AMD EPYC).", "r²SCAN single point with band energies, 2 runs (19 atoms, 325 k-points, spin-polarised): 19 s (bands at 33 k-points) and 43 s (bands at 172 k-points) on 16 vCPUs (AMD EPYC).", "r²SCAN single point with density of states (19 atoms, 100 k-points, 800-point k-mesh for the density of states, spin-polarised): 19 s on 16 vCPUs (AMD EPYC).", "r²SCAN+SOC single point with density of states (19 atoms, 100 k-points, 800-point k-mesh for the density of states): 5.8 min on 16 vCPUs (Intel Xeon).", "Together these used 2.7 vCPU-hours."]}}